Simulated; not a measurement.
{"formula": "Sc5Ni2Pt", "space_group": "I4/mcm", "property": "relaxed structure and formation energy", "method": {"name": "r²SCAN", "program": "dft", "known_error": "On alloys and other crystals with few anions or none in our tests, it missed measured formation enthalpies by 0.05 eV per atom and volumes by 1.5% on average. Its competing phases and elements may have used any of our builds. Put on one zero, their energies agreed within 0.13 meV per atom in nine of ten, but about one magnetic run in fifty ended in another state."}, "notes": ["A learned potential took the relaxation's first steps, and DFT finished it. No distortion of lower symmetry was looked for, except any that an order of spins or orbitals brings, so the crystal may be unstable against one.", "The values with spin–orbit coupling rest on a further run, with no atom moved. All the others leave it out.", "The hull is built from a list of measured and predicted phases of these elements, in the same method. Most of those were relaxed by a learned potential and then loosely by DFT, which in a few left the potential's cell as it was.", "In our tests the cohesive energies of 22 transition metals missed by 0.4 eV per atom on average, and a compound carries its elements' errors in proportion.", "The states at the Fermi level are averaged over about 0.1 eV.", "A label such as Sc1 counts that element's sites, in the structure's order.", "The formation energy is relative to hcp Sc (ferromagnetic in r²SCAN, unlike the real metal; the moments lower that metal by about 40 meV per Sc atom), ferromagnetic fcc Ni and fcc Pt.", "Our list of phases has no other structure of this formula, so none was compared."], "values": {"formation_energy_eV_per_atom": -0.615, "energy_above_hull_meV_per_atom": 20, "cohesive_energy_eV_per_atom": 5.01, "band_gap_eV": 0.0, "states_at_fermi_level_per_eV_per_atom": 1.15, "unenhanced_sommerfeld_coefficient_mJ_per_K2_per_mol_of_atoms": 2.72, "density_g_per_cm3": 5.96, "volume_Å3_per_atom": 18.71, "magnetic_order": "none", "formation_energy_with_spin_orbit_eV_per_atom": -0.617, "band_gap_with_spin_orbit_eV": 0.0, "states_at_fermi_level_with_spin_orbit_per_eV_per_atom": 1.13, "dimensions_of_bonding": 3, "is_polar": false, "nearest_neighbours_Å": {"Ni–Ni": 2.32, "Sc–Ni": 2.61, "Sc–Pt": 2.83}, "neighbours": {"Sc1": "4 Ni at 2.61 Å, 8 Sc at 3.16 Å and 2 Pt at 3.45 Å", "Sc2": "3 Ni (1 at 2.75 and 2 at 2.83 Å), 2 Pt at 2.83 Å and 10 Sc at 3.16 to 3.68 Å", "Ni": "1 Ni at 2.32 Å and 8 Sc (2 at 2.61, 2 at 2.75 and 4 at 2.83 Å)", "Pt": "10 Sc (8 at 2.83 and 2 at 3.45 Å)"}, "lowest_mixture_of_other_formulas": [{"formula": "Sc2Ni", "space_group": "Pnma", "share_of_atoms": 0.375, "formation_energy_eV_per_atom": -0.337, "structure_is_by_analogy": true}, {"formula": "Sc2Pt", "space_group": "Pnma", "share_of_atoms": 0.375, "formation_energy_eV_per_atom": -1.047, "structure_is_from": "the Materials Project"}, {"formula": "ScNi", "space_group": "Pm-3m", "share_of_atoms": 0.25, "formation_energy_eV_per_atom": -0.466, "structure_is_from": "the Materials Project"}], "energy_above_that_mixture_meV_per_atom": 20}, "structure": {"cell": {"a": 6.59, "c": 13.787}, "sites": [["Sc", "4c", 0, 0, 0], ["Sc", "16l", 0.1738, 0.6738, 0.1456], ["Ni", "8h", 0.3754, 0.8754, 0], ["Pt", "4a", 0, 0, 0.25]], "relaxed_in": "r²SCAN", "before_relaxation": {"source": "a calculated one from the Alexandria database", "space_group": "I4/mcm", "cell": {"a": 6.653, "c": 13.699}, "sites": [["Sc", "4c", 0, 0, 0], ["Sc", "16l", 0.1718, 0.6718, 0.1454], ["Ni", "8h", 0.3731, 0.8731, 0], ["Pt", "4a", 0, 0, 0.25]]}}, "notes_on_the_results": {"notes": ["The relaxed crystal is itself among the listed phases, one from Alexandria.", "No lower state came from starting with parallel or opposed spins. The first, coarse run had moments, which died in the relaxation."]}, "run_times": {"relaxation_and_ground_state": ["The learned potential PET-OMat, first guess at the structure, which DFT may not use (16 atoms): 10 s on 4 vCPUs (AMD EPYC).", "r²SCAN single point, 14 runs (16 atoms): from 15 s (147 k-points, light settings) to 80 s (147 k-points, spin-polarised, light settings) on 4 vCPUs, summing to 11 min.", "r²SCAN single point, 5 runs (16 atoms, 147 k-points, spin-polarised, light settings): 17 to 51 s each on 16 vCPUs, summing to 2.9 min.", "r²SCAN relaxation, 2 runs (16 atoms, 147 k-points, spin-polarised): 43 s (6 steps) and 53 s (5 steps) on 16 vCPUs.", "r²SCAN single point with band energies (16 atoms, 147 k-points, bands at 90 k-points): 23 s on 16 vCPUs (Intel Xeon).", "r²SCAN single point with density of states (16 atoms, 75 k-points, 600-point k-mesh for the density of states): 11 s on 16 vCPUs (Intel Xeon).", "r²SCAN+SOC single point with density of states (16 atoms, 75 k-points, 600-point k-mesh for the density of states): 39 s on 16 vCPUs (Intel Xeon).", "Together these used 2.2 vCPU-hours."]}}